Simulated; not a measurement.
{"formula": "YNbON2", "space_group": "P1", "property": "refractive index and optical absorption", "method": {"name": "r²SCAN by independent particles, moved to HSE06's gap, without excitons, local fields, phonons or spin–orbit coupling", "program": "dft", "known_error": "In our tests on 54 crystals with direct gaps over 1.2 eV, it missed the refractive index measured below the gap by 3% on average, while Abbe numbers were about a quarter too high, and absorption near the edge was often only half the measured."}, "notes": ["The onsets share the error of HSE06's gap. In our tests on 25 oxides of early transition metals to which it gave 2 to 4 eV, HSE06 missed the measured gap, mostly an edge of absorption, by 0.4 eV on average, and was usually too wide.", "Coordinates of k are in the reciprocal axes of the conventional cell.", "The remaining notes are on the crystal's structure and ground state.", "The gap in r²SCAN is typically 20 to 30% too narrow, by our tests."], "values": {"refractive_index_at_long_wavelengths": 2.8, "electronic_permittivity": 7.83, "refractive_index_at_589_nm": 3.04, "refractive_index_at_589_nm_by_polarisation": {"at 38° from a": 2.84, "at 42° from b": 3.06, "at 15° from c": 3.19}, "birefringence_at_long_wavelengths": 0.265, "birefringence_at_589_nm": 0.35, "abbe_number": null, "onset_of_direct_absorption_at_1_per_μm_eV": 2.79, "onset_above_band_gap_eV": 0.47, "onset_of_direct_absorption_at_10_per_μm_eV": 3.07, "direct_absorption_at_589_nm_per_μm": 0, "efficiency_of_an_ideal_solar_cell_0.5_μm_thick_by_direct_absorption_percent": 6.4}, "structure": {"cell": {"a": 7.886, "b": 7.897, "c": 7.991, "alpha": 87.7, "beta": 89.93, "gamma": 89.83}, "sites": [["Y", "1a", 0, 0, 0], ["Y", "1a", 0.0062, 0.4929, 0.0077], ["Y", "1a", 0.0036, 0.9844, 0.5162], ["Y", "1a", 0.0112, 0.5124, 0.5017], ["Y", "1a", 0.4997, 0.4205, 0.4596], ["Y", "1a", 0.5087, 0.9437, 0.438], ["Y", "1a", 0.5046, 0.4349, 0.9483], ["Y", "1a", 0.5149, 0.9324, 0.9611], ["Nb", "1a", 0.2474, 0.2059, 0.2197], ["Nb", "1a", 0.2511, 0.2077, 0.7183], ["Nb", "1a", 0.2596, 0.734, 0.7208], ["Nb", "1a", 0.2701, 0.7162, 0.2128], ["Nb", "1a", 0.7411, 0.6977, 0.2235], ["Nb", "1a", 0.7415, 0.7132, 0.714], ["Nb", "1a", 0.7617, 0.2268, 0.7132], ["Nb", "1a", 0.774, 0.227, 0.2289], ["O", "1a", 0.0086, 0.7502, 0.1558], ["O", "1a", 0.0111, 0.6344, 0.7655], ["O", "1a", 0.1988, 0.4644, 0.2907], ["O", "1a", 0.3227, 0.4615, 0.6861], ["O", "1a", 0.5047, 0.2914, 0.2023], ["O", "1a", 0.507, 0.1783, 0.8147], ["O", "1a", 0.693, 0.9627, 0.1858], ["O", "1a", 0.8162, 0.9612, 0.7882], ["N", "1a", 0.0067, 0.1382, 0.268], ["N", "1a", 0.0072, 0.2536, 0.6691], ["N", "1a", 0.2, 0.7598, 0.489], ["N", "1a", 0.1975, 0.9636, 0.7862], ["N", "1a", 0.2072, 0.2701, 0.9896], ["N", "1a", 0.3096, 0.6563, 0.987], ["N", "1a", 0.3164, 0.9641, 0.1831], ["N", "1a", 0.3165, 0.1689, 0.4906], ["N", "1a", 0.5059, 0.6731, 0.3001], ["N", "1a", 0.5076, 0.7904, 0.6981], ["N", "1a", 0.6967, 0.1612, 0.4903], ["N", "1a", 0.6975, 0.4651, 0.684], ["N", "1a", 0.7081, 0.6666, 0.9863], ["N", "1a", 0.8049, 0.2582, 0.99], ["N", "1a", 0.8179, 0.4638, 0.2851], ["N", "1a", 0.8147, 0.7656, 0.4858]], "relaxed_in": "r²SCAN", "starting_structure": "a calculated one from the Open Quantum Materials Database"}, "ground_state": {"method": "r²SCAN", "program": "dft", "energy_above_hull_meV_per_atom": 48, "magnetic_order": "none"}, "notes_on_the_results": {"notes": ["Every transition is moved up by 0.73 eV, which makes the least direct gap 2.66 eV, as in HSE06. The band gap in HSE06 is 2.32 eV, and without phonons nothing is absorbed between the two.", "The transition across r²SCAN's least direct gap, at a point near k = (0.06, 0.06, 0.33), is weak: its Kane energy 2|p|²/m is 0.07 eV, as a mean over polarisations. The first transition at that point whose mean Kane energy is 1 eV or more lies 1.17 eV higher.", "Some polarisation reaches 1 per μm at 2.71 eV, and at 2.93 eV all of them do, a spread of 0.22 eV. The first polarisation lies at 27° from b and the last at 44° from a, 88° apart.", "Up to 10 eV, the mean ε₂, smoothed by 0.1 eV, has peaks of 8.9 at 5.3 eV and 6.9 at 8.6 eV.", "The mean index rises by 0.2513 from 656 to 486 nm, for an Abbe number of 8.1, which doesn't count, since the crystal absorbs at or near those wavelengths.", "Sunlight (AM1.5G) offers 8.7 mA/cm² above the band gap of 2.32 eV, of which a film 500 nm thick on a mirror, with no reflection at its front, absorbs 3.5 by direct transitions. With only the radiative loss of a perfect absorber with that gap, a film's efficiency would be 6.4%. With so indirect a gap a real film also absorbs with a phonon's help, as silicon does, and could be far more efficient."]}, "run_times": {"this_property": ["HSE06 single point with band energies (40 atoms, 16 k-points, bands at 1 k-point): 33 s on 32 vCPUs (AMD EPYC).", "r²SCAN single point with independent-particle optics (40 atoms, 36 k-points, 351 bands, k·p interpolation between the k-points): 1.9 min on 16 vCPUs (AMD EPYC).", "r²SCAN single point with independent-particle optics (40 atoms, 36 k-points, 1 k-point for the optics, 135 empty bands): 56 s on 16 vCPUs (AMD EPYC).", "Together these used 63 vCPU-minutes."]}}